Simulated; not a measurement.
{"material": "amorphous SrTiO₃", "defect": "Ge in place of Ti", "method": "These results are calculated by density functional theory, in the hybrid HSE06 unless a key names another functional. The film is modelled by 6 periodic cells, with no surface, which were chosen from 8 for a low energy and a wide gap. First the learned potential PET-MAD-S 1.6 quenched them from the melt at about 60 K/ps, with springs to keep hot anions from pairing. r²SCAN then aged each by keeping whichever of over 100 local disturbances lowered it, and r²SCAN+rVV10 relaxed it to zero stress. Plain r²SCAN then relaxed its atoms once more. Each site is a random Ti atom of a cell. The film only relaxes about the defect, and isn't melted or annealed with it, so an impurity that was there during growth may be bonded otherwise. Our plane-wave PAW DFT code relaxed each charge at fixed volume and spin, first in r²SCAN (500 eV) from distorted starts and from the neighbouring charges' structures, and then in HSE06 (450 eV) from the best of those, at Γ. Spin–orbit coupling and zero-point motion are left out. Charged cells have Kumagai and Oba's correction, and vertical levels that of Gake et al., both in our own code, with the film's dielectric constants from perturbation theory in r²SCAN, at Γ in one to three of its cells.", "known_error": "In our tests, mostly on vacancies, H and main-group guests in oxides and nitrides, a site's thermodynamic level in HSE06 moved by 0.05 eV in VASP at the same structures (root mean square), by 0.2 in a cell four times as large, and by 0.2 with 60% more starts, which moved a mean of six sites by 0.1. Most hardly moved, and a few by 1 eV or more. Those starts moved HSE06's vertical levels by 0.4 eV, and formation energies in both HSE06 and r²SCAN by 0.2, apart from two sites in Si₃N₄. Where we compared them, HSE06's gaps of such cells lay from about 1.5 eV under measured ones (SiO₂ and AlN) to about 1 over (Nb₂O₅), so whether a level near an edge is in a real film's gap isn't settled.", "check_against_measurements": "In HSE06, eleven vertical levels in amorphous oxides were 0.9 eV from measured absorption, photoemission and detrapping energies (root mean square), which misses our bar of 0.6, though an absorption also has the attraction that these leave out. The error in a change was 1.2 eV, against 2.1 for predicting none. HSE06's thermodynamic levels in two silicate glasses failed against redox potentials in melts: under 80% of pairs were in order, and changes were worse than predicting none. A melt compensates each charge and these cells don't, and the errors follow the defect's charge, by about 1 eV for each unit.", "definitions": "A level is the Fermi level at which two relaxed charges are equal in energy, whatever barrier lies between them. A vertical level keeps the atoms of its first charge, and has no attraction between electron and hole. Each method's edges are its own highest filled and lowest empty levels of the same cell with nothing added. They can be tail states, and they and the film's own traps can lie on the miscoordinated atoms that a fast quench leaves. U is the level at which a charge gains an electron less that at which it loses one. It is given only at sites where every carrier is on or beside the defect, and the spin on the Ge changes in both steps with no bond between anions made or broken, so its mean needn't be the difference of the mean levels. A carrier counts as spread if under about half of it lies in a sphere of 15 atoms' volume. So small a cell can't hold a shallow, hydrogen-like state. A state with no unpaired electron is spin-restricted. Each method has its own state of each charge, which is the lowest that it found, except that one with a spread carrier has to be 0.7 eV lower to count, and one with a carrier trapped elsewhere 0.5 eV. Charges that weren't tried can be lower, as the film itself can trap further carriers. A bond is any contact within 0.45 Å of the covalent radii's sum that no third atom bridges at over 80°. Formation energies have the Fermi level at the method's own valence edge, and exchange atoms with Ge and ω-Ti. They leave out what the glass itself gained, where undoing the defect shows a gain. If the Ge held all the change, its formal valence would be the charge plus 4. An atom's spin or share is that in its Voronoi cell.", "charges_tried": ["+1", "0", "−1", "−2"], "site": "5 of 6", "place_angstrom": [11.54, 3.4, 8.27], "bonds_of_the_Ti_that_was_there_in_r2scan": "O at 1.78, O at 1.79, O at 1.85, O at 1.85 Å", "the_host_cells_atoms_by_number_of_bonds_in_r2scan": {"O": {"3": 14, "4": 40, "5": 9}, "Sr": {"4": 1, "6": 6, "7": 7, "8": 6, "9": 1}, "Ti": {"4": 6, "5": 13, "6": 2}}, "structure_before_relaxing_made_from_the_r2scan_host": {"lattice_angstrom": [[11.443, -0.013, 0.258], [-0.013, 11.755, 0.072], [0.257, 0.072, 11.609]], "positions_angstrom": {"O1": [4.34, 10.7, 6.06], "O2": [10.45, 4.38, 7.24], "O3": [7.35, 6.31, 5.52], "O4": [7.65, 3.07, 11.07], "O5": [8.43, 11.63, 3.08], "O6": [7.94, 4.73, 8.48], "O7": [0.7, 8.06, 2.17], "O8": [5.87, 0.9, 9.44], "O9": [1.6, 5.86, 6.23], "O10": [5.64, 9.7, 1.68], "O11": [1.73, 10.76, 7.33], "O12": [8.86, 8.79, 3.14], "O13": [4.1, 3.38, 1.82], "O14": [6.1, 6.74, 1.42], "O15": [4.25, 10.27, 8.9], "O16": [2.01, 8.02, 4.52], "O17": [1.62, 9.99, 0.01], "O18": [11.07, 3.3, 2.22], "O19": [4.12, 8.38, 11.64], "O20": [3.61, 1.68, 7.8], "O21": [8.29, 1.1, 8.62], "O22": [6.29, 0.63, 0.4], "O23": [1.92, 2.21, 3.44], "O24": [10.92, 5.05, 10.88], "O25": [8.32, 4.06, 1.99], "O26": [9.1, 7.48, 9.55], "O27": [6.93, 8.7, 7.88], "O28": [6.78, 1.25, 5.83], "O29": [1.42, 7.29, 11.26], "O30": [10.83, 2.08, 9.35], "O31": [1.5, 4.2, 8.92], "O32": [3.28, 1.31, 10.6], "O33": [2.77, 9.96, 2.52], "O34": [6.41, 3.87, 4.33], "O35": [11.38, 11.18, 10.35], "O36": [10.83, 11.77, 7.63], "O37": [3.12, 6.99, 1.96], "O38": [9.72, 2.62, 4.62], "O39": [10.05, 9.52, 0.48], "O40": [3.29, 8.16, 7.22], "O41": [9.75, 6.94, 1.4], "O42": [9.05, 0.6, 10.99], "O43": [6.82, 9.38, 10.59], "O44": [9.16, 10.25, 9.05], "O45": [3.76, 3.14, 5.32], "O46": [4.75, 3.79, 9.49], "O47": [4.45, 5.95, 5.08], "O48": [1.23, 6.91, 8.7], "O49": [-0.01, 8.61, 6.85], "O50": [5.95, 3.65, 6.85], "O51": [1.03, 10.86, 4.77], "O52": [1.07, 2.55, 6.78], "O53": [9.89, 10.51, 5.44], "O54": [0.07, 0.87, 0.72], "O55": [2.14, 4.75, 11.5], "O56": [11.34, 10.33, 2.57], "O57": [6.95, 10.01, 5.02], "O58": [4.85, 1.55, 3.76], "O59": [4.7, 8.03, 3.62], "O60": [6.16, 5.99, 10.2], "O61": [2.41, 4.99, 3.53], "O62": [5.42, 6.05, 7.55], "O63": [10.15, 5.37, 3.9], "Sr64": [5.04, 10.84, 3.7], "Sr65": [5.62, 8.16, 5.9], "Sr66": [10.92, 0.76, 3.5], "Sr67": [7.92, 6.43, 3.09], "Sr68": [4.25, 5.22, 0.27], "Sr69": [1.53, 0.77, 8.87], "Sr70": [3.31, 4.34, 7.3], "Sr71": [9.17, 6.46, 7.28], "Sr72": [0.46, 4.13, 4.95], "Sr73": [6.42, 2.5, 1.97], "Sr74": [8.48, 2.77, 6.85], "Sr75": [2.6, 0.95, 5.59], "Sr76": [4.97, 7.93, 9.34], "Sr77": [6.53, 11.28, 7.51], "Sr78": [7.78, 10.48, 0.9], "Sr79": [8.44, 5.74, 11.17], "Sr80": [11.22, 8.72, 9.87], "Sr81": [4.69, 10.92, 11.26], "Sr82": [1.95, 2.4, 0.84], "Sr83": [0.48, 5.67, 1.74], "Sr84": [10.16, 2.73, 11.69], "Ti85": [7.4, 1.41, 10.54], "Ti86": [1.54, 7.42, 6.98], "Ti87": [4.41, 1.97, 9.35], "Ti88": [3.33, 3.31, 3.5], "Ti89": [9.64, 3.79, 3.23], "Ti90": [9.81, 0.26, 9.21], "Ti91": [7.98, 8.91, 9.33], "Ti92": [1.34, 9.54, 3.39], "Ti93": [11.37, 10.42, 6.56], "Ti94": [3.36, 10.01, 7.39], "Ti95": [6.2, 4.89, 8.77], "Ti96": [5.63, 2.43, 5.22], "Ti97": [8.51, 10.29, 4.24], "Ti98": [2.12, 8.31, 0.69], "Ti99": [4.94, 8.05, 1.75], "Ti100": [3.2, 6.8, 3.87], "Ti101": [0.03, 10.91, 0.3], "Ti102": [1.11, 5.52, 10.19], "Ti103": [10.31, 8.51, 1.99], "Ti104": [5.98, 5.17, 5.72], "Ge105": [11.54, 3.4, 8.27]}}, "gap_in_hse06_ev": 4.97, "gap_in_r2scan_ev": 3.64, "levels": [{"charges": "+1/0", "above_valence_edge_in_hse06_ev": 0.81, "below_conduction_edge_in_hse06_ev": 4.16, "above_valence_edge_in_r2scan_ev": 0.14, "notes_on_hse06": ["Here a carrier lies mainly on the film's atoms beyond the defect's first neighbours at charge +1, in a trap that the film has anyway or that the defect made."]}, {"charges": "0/−1", "above_valence_edge_in_hse06_ev": 4.25, "below_conduction_edge_in_hse06_ev": 0.72, "above_valence_edge_in_r2scan_ev": 3.65, "notes_on_hse06": ["Here a carrier lies mainly on the film's atoms beyond the defect's first neighbours at charge −1, in a trap that the film has anyway or that the defect made."]}, {"charges": "−1/−2", "above_valence_edge_in_hse06_ev": 3.57, "below_conduction_edge_in_hse06_ev": 1.4, "above_valence_edge_in_r2scan_ev": 2.5, "notes_on_hse06": ["Here a carrier lies mainly on the film's atoms beyond the defect's first neighbours at charge −1, in a trap that the film has anyway or that the defect made."]}, {"charges": "0/−2", "above_valence_edge_in_hse06_ev": 3.91, "below_conduction_edge_in_hse06_ev": 1.06, "above_valence_edge_in_r2scan_ev": 3.08}], "vertical_levels": [{"from_charge": "−2", "to_charge": "−1", "above_valence_edge_in_hse06_ev": 1.28, "below_conduction_edge_in_hse06_ev": 3.69}], "states_in_hse06": [{"charge": "+1", "unpaired_electrons": 1, "carriers": "some trapped elsewhere in the film", "lowest_of_the_charges_tried_at_fermi_levels": "below 0.81 eV", "formation_energy_in_r2scan_ev": 3.97, "correction_included_in_hse06_ev": 0.07, "bonds_of_the_added_Ge": "O at 1.73, O at 1.76, O at 1.76, O at 1.76 Å", "atoms_with_most_spin": [{"atom": "O28", "spin": 0.82, "from_the_added_atom_angstrom": 5.6, "bonds": "Ti at 1.89, Sr at 2.44, Sr at 2.50 Å"}, {"atom": "O50", "spin": 0.11, "from_the_added_atom_angstrom": 5.7, "bonds": "Ti at 1.92, Ti at 2.05, Ti at 2.41, Sr at 2.66, Sr at 2.91 Å"}], "other_minima": [{"uncorrected_energy_over_this_in_hse06_ev": 0.22, "unpaired_electrons": 1}], "unpaired_electrons_tried_in_either_method": [1], "starts": {"HSE06": 3, "r²SCAN": 9}, "largest_force_ev_per_angstrom": 0.049, "relaxed_positions_of_atoms_that_moved_over_0.15_angstrom": {"O28": [6.79, 1.33, 5.98], "O45": [3.84, 3.08, 5.18], "O50": [6.03, 3.57, 6.76], "O58": [5.33, 1.35, 3.73], "O61": [2.26, 5.11, 3.54], "Sr72": [0.36, 4.24, 4.99], "Ti88": [3.19, 3.54, 3.48], "Ti96": [5.64, 2.5, 5.05]}}, {"charge": "0", "unpaired_electrons": 0, "lowest_of_the_charges_tried_at_fermi_levels": "above 0.81 eV and below 3.91 eV", "formation_energy_in_r2scan_ev": 4.12, "bonds_of_the_added_Ge": "O at 1.73, O at 1.75, O at 1.76, O at 1.77 Å", "unpaired_electrons_tried_in_either_method": [0], "starts": {"HSE06": 1, "r²SCAN": 9}, "largest_force_ev_per_angstrom": 0.028, "relaxed_positions_of_atoms_that_moved_over_0.15_angstrom": {"O31": [1.32, 4.12, 8.9]}}, {"charge": "−1", "unpaired_electrons": 1, "carriers": "some trapped elsewhere in the film", "formation_energy_in_r2scan_ev": 7.77, "correction_included_in_hse06_ev": 0.12, "bonds_of_the_added_Ge": "O at 1.73, O at 1.76, O at 1.76, O at 1.77 Å", "atoms_with_most_spin": [{"atom": "Ti93", "spin": 0.86, "from_the_added_atom_angstrom": 4.9, "bonds": "O at 1.89, O at 1.99, O at 2.02, O at 2.02, O at 2.13 Å"}], "other_minima": [{"uncorrected_energy_over_this_in_hse06_ev": 0.94, "unpaired_electrons": 1, "carriers": "on or beside the defect"}, {"uncorrected_energy_over_this_in_hse06_ev": 1.13, "unpaired_electrons": 1, "carriers": "on or beside the defect"}], "unpaired_electrons_tried_in_either_method": [1], "starts": {"HSE06": 3, "r²SCAN": 12}, "largest_force_ev_per_angstrom": 0.032, "relaxed_positions_of_atoms_that_moved_over_0.15_angstrom": {"O31": [1.35, 4.13, 8.92], "O53": [9.81, 10.64, 5.36]}}, {"charge": "−2", "unpaired_electrons": 0, "carriers": "on or beside the defect", "lowest_of_the_charges_tried_at_fermi_levels": "above 3.91 eV", "formation_energy_in_r2scan_ev": 10.27, "correction_included_in_hse06_ev": 0.33, "bonds_of_the_added_Ge": "O at 1.83, O at 1.86, O at 1.89, Sr at 3.27 Å", "unpaired_electrons_tried_in_either_method": [0, 2], "starts": {"HSE06": 1, "r²SCAN": 21}, "largest_force_ev_per_angstrom": 0.019, "relaxed_positions_of_atoms_that_moved_over_0.15_angstrom": {"O1": [4.55, 10.67, 6.2], "O2": [11.17, 6.35, 6.69], "O5": [8.25, 11.48, 3.3], "O7": [0.48, 8.02, 2.12], "O9": [2.28, 6.03, 5.9], "O10": [5.49, 9.85, 1.95], "O11": [1.84, 11.05, 7.21], "O13": [4.1, 3.54, 1.86], "O14": [5.83, 6.93, 1.78], "O15": [4.15, 10.3, 9.04], "O16": [1.65, 8.07, 4.52], "O17": [1.42, 9.88, -0.07], "O19": [4.06, 8.4, 11.8], "O21": [8.36, 1.24, 8.66], "O27": [6.87, 8.59, 8.08], "O30": [10.92, 1.93, 9.39], "O31": [1.34, 3.86, 9.02], "O33": [2.53, 9.74, 2.33], "O34": [6.55, 3.85, 4.39], "O37": [2.94, 7.03, 2.14], "O40": [3.27, 8.33, 7.3], "O41": [9.58, 6.91, 1.29], "O43": [6.77, 9.41, 10.77], "O44": [8.86, 10.39, 8.98], "O47": [4.62, 5.9, 4.82], "O48": [1.37, 6.61, 8.64], "O49": [0.25, 8.9, 7.18], "O51": [1.1, 10.94, 4.66], "O53": [10.11, 10.24, 5.41], "O56": [11.17, 10.35, 2.52], "O57": [7.21, 9.8, 5.32], "O59": [4.31, 8.19, 3.91], "O61": [2.26, 4.96, 3.51], "Sr64": [5.6, 11.09, 4.02], "Sr65": [5.51, 8.16, 6.0], "Sr66": [11.06, 0.81, 3.49], "Sr68": [4.2, 5.49, 0.47], "Sr70": [3.22, 4.23, 7.38], "Sr71": [8.93, 6.82, 7.29], "Sr72": [0.4, 4.47, 5.11], "Sr76": [4.8, 7.95, 9.41], "Sr77": [6.68, 11.24, 7.59], "Sr78": [7.68, 10.5, 1.04], "Sr79": [8.55, 5.67, 11.01], "Sr80": [11.39, 8.59, 9.93], "Ti86": [1.22, 7.18, 6.86], "Ti91": [7.92, 8.95, 9.5], "Ti92": [1.17, 9.52, 3.36], "Ti93": [11.56, 10.49, 6.61], "Ti97": [8.66, 10.1, 4.35], "Ti99": [4.67, 8.24, 2.07], "Ti100": [2.98, 6.79, 4.12], "Ti102": [1.15, 5.34, 10.13], "Ti103": [10.17, 8.45, 1.9], "Ge105": [11.35, 3.29, 8.19]}}]}